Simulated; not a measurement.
{"formula": "Ba5Nb4O15", "space_group": "P-3m1", "property": "relaxed structure and ground state", "method": {"name": "revPBE+D3", "program": "dft", "in_general": "The crystal is relaxed with density functional theory in a plane-wave PAW code, using revPBE+D3, with spin. That is revPBE, a GGA functional, with the D3(BJ) correction for dispersion forces. DFT starts from a learned potential's guess (PET-MAD or PET-OMat) where that lies near the starting structure, and from the starting structure too where the guess goes far. A few collinear magnetic orders are tried wherever a moment survives, and the relaxation keeps the starting symmetry unless such an order lowers it. All this is at 0 K, for perfectly ordered crystals, without zero-point energy, spin–orbit coupling or a Hubbard U."}, "values": {"volume_Å3_per_atom": 14.39, "density_g_per_cm3": 6.24, "formation_energy_eV_per_atom": -2.892, "band_gap_eV": 2.8, "least_direct_gap_eV": 2.83, "magnetic_order": "none"}, "structure": {"cell": {"a": 5.811, "c": 11.811}, "sites": [["Ba", "1a", 0, 0, 0], ["Ba", "2d", "1/3", "2/3", 0.2086], ["Ba", "2d", "1/3", "2/3", 0.5716], ["Nb", "2c", 0, 0, 0.3179], ["Nb", "2d", "1/3", "2/3", 0.8947], ["O", "3e", 0.5, 0, 0], ["O", "6i", 0.1642, 0.8358, 0.3883], ["O", "6i", 0.1692, 0.8308, 0.8076]], "relaxed_in": "revPBE+D3", "starting_structure": "a measured one from the Crystallography Open Database", "before_relaxation": {"space_group": "P-3m1", "cell": {"a": 5.795, "c": 11.788}, "sites": [["Ba", "1a", 0, 0, 0], ["Ba", "2d", "1/3", "2/3", 0.2086], ["Ba", "2d", "1/3", "2/3", 0.5728], ["Nb", "2c", 0, 0, 0.3187], ["Nb", "2d", "1/3", "2/3", 0.8959], ["O", "3e", 0.5, 0, 0], ["O", "6i", 0.163, 0.837, 0.3858], ["O", "6i", 0.1707, 0.8293, 0.8065]]}}, "measured": ["Measured at 298 K: a = 5.795 Å and c = 11.788 Å (Hojamberdiev et al., Dalton Transactions, 2016; COD 7039788). The relaxed volume is 0.8% larger. In the measured cell, the relaxed fractional coordinates put every atom within 0.04 Å of its measured place."], "notes_on_the_results": {"notes": ["Relaxed Ba₅Nb₄O₁₅: space group P-3m1, 24 atoms in the primitive cell, 14.39 Å³ per atom, 6.24 g/cm³", "Neighbours: Ba1 and Ba2 have 12 O at 2.72 to 2.98 Å [BaO₁₂ cuboctahedron]. Ba3 has 12 O (3 at 2.75, 6 at 2.94 and 3 at 3.24 Å) [BaO₁₂ anticuboctahedron]. Nb1 has 6 O (3 at 1.85 and 3 at 2.26 Å) [NbO₆ octahedron, uneven bonds, angles 82 to 101°]. Nb2 has 6 O (3 at 1.95 and 3 at 2.09 Å) [NbO₆ octahedron, angles 88 to 95°]. O1 has 2 Nb at 2.09 Å (180° apart) and 4 Ba (2 at 2.91 and 2 at 2.98 Å). O2 has 1 Nb at 1.85 Å and 4 Ba (1 at 2.72, 1 at 2.75 and 2 at 2.94 Å). O3 has 2 Nb at 1.95 and 2.26 Å (171° apart) and 4 Ba (1 at 2.84, 2 at 2.91 and 1 at 3.24 Å). The shortest Ba–Nb distance is 3.57 Å and Ba–Ba 3.76 Å.", "Formation energy: −2.892 eV per atom, from bcc Ba (space group Im-3m), bcc Nb (space group Im-3m) and O₂ molecules.", "Magnetism: no moments survive from a start with parallel spins.", "Band gap (revPBE+D3): 2.80 eV, indirect, from A to Γ. At their nearest, the two edges' k-points lie 0.27 Å⁻¹ apart. The least direct gap is 2.83 eV, at Γ."]}, "run_times": {"this_calculation": ["revPBE+D3 single point, 2 runs (24 atoms): 12 s (196 k-points) and 13 s (36 k-points, spin-polarised) on 4 vCPUs (AMD EPYC).", "revPBE+D3 relaxation (24 atoms, 36 k-points, 8 steps): 34 s on 4 vCPUs (AMD EPYC).", "revPBE+D3 single point with band energies (24 atoms, 36 k-points, bands at 46 k-points): 4 s on 16 vCPUs (AMD EPYC).", "revPBE+D3 single point with band energies (24 atoms, 36 k-points, bands at 24 k-points): 14 s on 4 vCPUs (AMD EPYC).", "s-dftd3, D3 dispersion energies at several volumes (24 atoms): 1 s on 4 vCPUs (Intel Xeon).", "Together these used 6.0 vCPU-minutes."]}}